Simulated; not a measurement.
{"formula": "Li4V2OF7", "space_group": "Cm", "property": "electric field gradients and quadrupole couplings", "method": {"name": "r²SCAN+U (U = 1 eV on V)", "program": "dft", "known_error": "In our tests on 74 crystals, none a known magnet or with a U, 83 quadrupole couplings lay typically 10% from the measured ones, but small ones can be far off, and in four salts with nearly degenerate d orbitals Fe's Mössbauer splittings were mostly 1.6 to 3 times too large."}, "notes": ["The gradients are for atoms at rest. Vzz is the tensor's principal value of largest size. A coupling is the size of eQVzz/h, for the isotope's tabulated quadrupole moment Q (Stone, IAEA, INDC(NDS)-0833, 2021). A site's number counts its element's sites in the structure's order.", "The gradients are those of the magnetic state, whose order, uneven filling of the orbitals or slight distortion can give a site a gradient or an asymmetry that the structure's symmetry forbids. Where it makes a site's atoms differ, the largest is given. An NQR line leaves out the hyperfine field of that order, which would split it.", "The remaining notes are on the crystal's structure and ground state.", "In our tests on five chlorides and bromides, the gap in r²SCAN with a U was up to 1.5 eV too narrow. We have tested no fluoride, whose gap may be several eV too narrow.", "r²SCAN+U can choose the wrong magnetic order, or give one to a crystal that really has none."], "caution": "Some of these results are doubtful; see the notes after them.", "structure": {"cell": {"a": 10.122, "b": 6.043, "c": 5.844, "beta": 124.73}, "sites": [["Li", "2a", 0, 0, 0], ["Li", "2a", 0.0082, 0, 0.5105], ["Li", "2a", 0.3716, 0, 0.1041], ["Li", "2a", 0.612, 0, 0.871], ["V", "4b", 0.2477, 0.2438, 0.509], ["O", "2a", 0.2474, 0, 0.7097], ["F", "2a", 0.243, 0, 0.2519], ["F", "2a", 0.7523, 0, 0.2709], ["F", "2a", 0.7524, 0, 0.7502], ["F", "4b", 0.0062, 0.2387, 0.2483], ["F", "4b", 0.4896, 0.2703, 0.7361]], "relaxed_in": "r²SCAN+U (U = 1 eV on V)", "starting_structure": "a calculated one from the Materials Project"}, "values": {"sites": {"Li1": {"Vzz_1e21_V_per_m2": 0.106, "asymmetry": 0.04, "isotope": "7Li", "quadrupole_coupling_size_MHz": 0.102, "highest_NQR_line_MHz": 0.051}, "Li2": {"Vzz_1e21_V_per_m2": -0.052, "asymmetry": 0.82, "isotope": "7Li", "quadrupole_coupling_size_MHz": 0.05, "highest_NQR_line_MHz": 0.028}, "Li3": {"Vzz_1e21_V_per_m2": -0.133, "asymmetry": 0.29, "isotope": "7Li", "quadrupole_coupling_size_MHz": 0.128, "highest_NQR_line_MHz": 0.065}, "Li4": {"Vzz_1e21_V_per_m2": -0.053, "asymmetry": 0.74, "isotope": "7Li", "quadrupole_coupling_size_MHz": 0.051, "highest_NQR_line_MHz": 0.028}, "V": {"Vzz_1e21_V_per_m2": -3.24, "asymmetry": 0.88, "isotope": "51V", "quadrupole_coupling_size_MHz": 4.07, "highest_NQR_line_MHz": 0.8}, "O": {"Vzz_1e21_V_per_m2": 3.34, "asymmetry": 0.9, "isotope": "17O", "quadrupole_coupling_size_MHz": 2.07, "highest_NQR_line_MHz": 0.556}, "F1": {"Vzz_1e21_V_per_m2": -3.23, "asymmetry": 0.08}, "F2": {"Vzz_1e21_V_per_m2": -2.36, "asymmetry": 0.15}, "F3": {"Vzz_1e21_V_per_m2": -3.38, "asymmetry": 0.28}, "F4": {"Vzz_1e21_V_per_m2": 3.79, "asymmetry": 0.45}, "F5": {"Vzz_1e21_V_per_m2": 3.6, "asymmetry": 0.46}}}, "ground_state": {"method": "r²SCAN+U", "program": "dft", "energy_above_hull_meV_per_atom": 60, "magnetic_order": "antiferromagnetic"}, "notes_on_the_results": {"notes": ["By Löwdin's projections, V's d orbitals hold 3.40 electrons, and dxy + dx²−y² − (dxz + dyz)/2 − dz² is −0.01, with z along the axis of Vzz. These counts move charge from anions to cations, so they compare only between sites with like neighbours, and to about 0.03 electron. A positive imbalance makes Vzz more positive, but uneven p orbitals, which aren't counted, often outweigh it.", "Where the asymmetry is near 1, Vzz's sign and axis say little.", "The remaining notes are on the crystal's structure and ground state.", "The crystal's relaxation began in space group P1 with 14 atoms in the primitive cell, and ended within 0.03 Å of the higher symmetry of space group Cm.", "The electrons with a U may settle in several states, and this is the lowest that a search found in this cell."]}, "run_times": {"this_property": ["r²SCAN+U single point with electric field gradients (28 atoms, 168 k-points, spin-polarised): 56 s on 16 vCPUs (AMD EPYC).", "r²SCAN+U single point (28 atoms, 168 k-points, spin-polarised): 2.9 min on 16 vCPUs (Intel Xeon).", "Together these used 61 vCPU-minutes."]}}